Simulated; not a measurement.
{"formula": "CoSn4", "space_group": "Fdd2", "property": "orbital make-up of the electronic states", "method": {"name": "r²SCAN, with Löwdin's projections of the states", "program": "our DFT code", "known_error": "In our tests on 61 crystals, our DFT code and VASP agreed within 0.05 eV on a centre and 1 point on a share nine times in ten, but another choice of orbitals often changes a share by 10 to 60% of itself, and typically moves a centre by 0.1 eV, or by 0.3 for an early metal's d and 0.7 for a metal's p."}, "notes": ["Our DFT code projects the states on free atoms' orbitals, made orthogonal by Löwdin's method, and our own script averages over energy, so counts and shares are approximate.", "A shell's centre is the mean energy of the middle 80% of its filled states, over all its element's atoms, and its marks are the means around their 10% and 90% points. Its count includes its share of the bonds, so a formally empty shell has one too.", "Energies are from the Fermi level, and states are counted down to −12 eV, or −17 for Sn 5s and Sn 5p. A shell may have gaps between its marks, so its centre is a mean and needn't be a level. Weight in a distant band can pull a mark far out, and the centre too.", "Densities of states are of both spins, and are converged to about 5%, except beside narrow peaks and in dips. Those at the Fermi level are averaged over about 0.1 eV, so beside a steep edge they take in its tail.", "The rest of the states lies in shells that aren't named, such as most elements' outer s, or in no orbital, as between the atoms. Most metals' empty p shells aren't projected on, so their neighbours' counts and shares take in part of that weight.", "These states are calculated without spin–orbit coupling, which would split Sn 5p.", "The remaining notes are on the crystal's structure and ground state.", "r²SCAN puts the magnetic metals Cr, Fe and Co too low in energy beside many of their compounds, so one that has been made can seem unstable, most of all where that element is among its competing phases. r²SCAN puts grey tin, the reference for Sn, about 0.1 eV per atom too far below white tin, the metal (against the real difference in Mehl et al., arXiv:2010.07168). So a metal's formation energy can be about 0.1 eV too high for each Sn atom, as our fit to measured intermetallics also finds, with a wide scatter. That changes its energy above the hull only where elemental Sn is a competing phase."], "caution": "The crystal's structure or ground state is in some doubt; see the notes after the results.", "values": {"filled_shells": {"Co 3d": {"electrons_per_atom": 8.1, "centre_eV": -1.45, "lower_mark_eV": -2.9, "upper_mark_eV": -0.6}, "Sn 5s": {"electrons_per_atom": 1.6, "centre_eV": -6.88, "lower_mark_eV": -9.7, "upper_mark_eV": -2.7}, "Sn 5p": {"electrons_per_atom": 2.4, "centre_eV": -3.0, "lower_mark_eV": -7.9, "upper_mark_eV": -0.6}}, "states_at_the_fermi_level_per_eV_per_atom": 0.49, "mean_states_per_eV_per_atom_in_ranges_from_the_fermi_level": {"−1.5 to 0 eV": 1.04, "−0.3 to 0 eV": 0.48, "0 to 0.3 eV": 0.48, "0 to 1.5 eV": 0.44}, "shares_at_the_fermi_level_percent": {"Sn 5p": 58, "Co 3d": 31, "Sn 5s": 8, "the rest": 3}, "states_at_the_fermi_level_per_eV_per_atom_of_its_element": {"Co 3d": 0.76, "Sn 5s": 0.05, "Sn 5p": 0.36}}, "structure": {"cell": {"a": 10.796, "b": 11.502, "c": 7.693}, "sites": [["Co", "8a", 0, 0, 0], ["Sn", "16b", 0.0476, 0.1445, 0.2289], ["Sn", "16b", 0.1021, 0.1175, 0.7623]], "relaxed_in": "r²SCAN", "starting_structure": "a calculated one from the Open Quantum Materials Database"}, "ground_state": {"method": "r²SCAN", "program": "our DFT code", "energy_above_hull_meV_per_atom": 165, "magnetic_order": "none"}, "notes_on_the_results": {"notes": ["Within 1.5 eV of the Fermi level the density of states, per eV and atom and averaged over about 0.1 eV, is highest (1.43) at −0.95 eV. It stays above half of that from −2.38 to −0.43 eV, which reaches beyond those 1.5 eV. Within 1.5 eV of the Fermi level it is lowest (0.30) at +0.60 eV.", "The remaining notes are on the crystal's structure and ground state.", "Another structure of this formula, one built by analogy with a form of RhSn₄, in space group I4_1/acd, lies 78 meV per atom below the crystal."]}, "run_times": {"this_property": ["Our DFT code, r²SCAN single point with density of states (10 atoms, 7×7×7 k-mesh, 12×12×12 k-mesh for the density of states): 58 s on 16 vCPUs (AMD EPYC)."]}}